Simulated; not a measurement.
{"formula": "C16H18BrNO4", "space_group": "P2_1", "property": "effective masses", "method": {"name": "r²SCAN+rVV10 without spin–orbit coupling or phonons, as the bare bands' conductivity masses, averaged over each edge's carriers at 300 K", "program": "The DFT code and BoltzTraP2 26.3.1"}, "notes": ["A carrier's mass is the harmonic mean over directions.", "The distance to the next band is the least at one k-point, among the states within 0.1 eV of the edge.", "A density-of-states mass gives the effective density of states at 300 K, and can lie under the conductivity mass where a band isn't parabolic.", "Values are capped at 50 mₑ. A heavier mass is only rough, and the interpolation's noise can make it far too light.", "Coordinates of k are in the reciprocal axes of the conventional cell.", "The remaining notes are on the crystal's structure and ground state.", "In a crystal of molecules, the gap in r²SCAN+rVV10 was typically 35 to 45% narrower than by G₀W₀ in our tests."], "structure": {"cell": {"a": 7.819, "b": 5.991, "c": 16.76, "beta": 99.35}, "sites": [["C", "2a", 0.0191, 0, 0.1945], ["C", "2a", 0.025, 0.9605, 0.3433], ["C", "2a", 0.0421, 0.1332, 0.3999], ["C", "2a", 0.0812, 0.5503, 0.8915], ["C", "2a", 0.0926, 0.4823, 0.7377], ["C", "2a", 0.1008, 0.3526, 0.9492], ["C", "2a", 0.1214, 0.7656, 0.3623], ["C", "2a", 0.1396, 0.1961, 0.2121], ["C", "2a", 0.1499, 0.1125, 0.4744], ["C", "2a", 0.1982, 0.1529, 0.9206], ["C", "2a", 0.2226, 0.284, 0.7476], ["C", "2a", 0.2295, 0.7417, 0.4361], ["C", "2a", 0.2418, 0.9157, 0.4912], ["C", "2a", 0.359, 0.2246, 0.8914], ["C", "2a", 0.3698, 0.2954, 0.8166], ["C", "2a", 0.4123, 0.3424, 0.2018], ["H", "2a", 0.0279, 0.7956, 0.0425], ["H", "2a", 0.0124, 0.6803, 0.9192], ["H", "2a", 0.0296, 0.787, 0.6141], ["H", "2a", 0.0965, 0.8481, 0.1932], ["H", "2a", 0.1136, 0.6296, 0.3193], ["H", "2a", 0.1155, 0.0708, 0.8703], ["H", "2a", 0.1602, 0.2472, 0.5181], ["H", "2a", 0.1491, 0.1302, 0.7516], ["H", "2a", 0.1684, 0.4101, 1.0079], ["H", "2a", 0.1652, 0.6387, 0.7375], ["H", "2a", 0.2072, 0.6236, 0.8867], ["H", "2a", 0.2276, 0.031, 0.9691], ["H", "2a", 0.2772, 0.2755, 0.6917], ["H", "2a", 0.3032, 0.59, 0.4502], ["H", "2a", 0.3619, 0.4506, 0.1513], ["H", "2a", 0.4179, 0.4357, 0.258], ["H", "2a", 0.4931, 0.3616, 0.8056], ["H", "2a", 0.4611, 0.7779, 0.8051], ["O", "2a", 0.0924, 0.3822, 0.2274], ["O", "2a", 0.3017, 0.1501, 0.2018], ["O", "2a", 0.3434, 0.7652, 0.0687], ["O", "2a", 0.4939, 0.2422, 0.024], ["N", "2a", 0.486, 0.7461, 0.0475], ["Br", "2a", 0.3885, 0.8771, 0.5928]], "relaxed_in": "r²SCAN+rVV10", "starting_structure": "a measured one from the Crystallography Open Database"}, "values": {"electron_mass_mₑ": 20, "electron_masses_by_direction_mₑ": {"along b": 6.6, "at 14° from [101]": "over 50", "at 26° from [10−1]": "over 50"}, "electron_density_of_states_mass_mₑ": 11, "effective_density_of_conduction_states_at_300_K_per_cm3": 8.8e+20, "conduction_bottom_at": "zone-boundary point k = (0.5, 0, 0)", "distance_to_the_next_conduction_band_eV": 0.1, "hole_mass_mₑ": 11, "hole_masses_by_direction_mₑ": {"along a": 5.3, "along b": 11, "normal to the ab plane": "over 50"}, "hole_density_of_states_mass_mₑ": 6.3, "effective_density_of_valence_states_at_300_K_per_cm3": 4e+20, "valence_top_at": "zone-boundary point k = (0.5, 0, −0.5)", "distance_to_the_next_valence_band_eV": 0.01}, "ground_state": {"method": "r²SCAN+rVV10", "program": "dft", "energy_above_hull_meV_per_atom": 297, "magnetic_order": "none"}, "notes_on_the_results": {"notes": ["Electrons, whose edge lies at the zone-boundary point k = (0.5, 0, 0): 6.58 mₑ along b, 1700 at 14° from [101] and over 2200 at 26° from [10−1], with a harmonic mean of 19.6. Their density-of-states mass, with all bands and valleys, is 10.7 mₑ. At the edge's own wavevector, the next band lies 0.37 eV higher. Among the states within 0.1 eV of the edge, that vertical distance falls to about 0.10 eV.", "The valence band comes within 0.02 eV of its top at the zone-boundary point k = (0.5, 0, 0) too.", "Holes, whose edge lies at the zone-boundary point k = (0.5, 0, −0.5): 5.27 mₑ along a, 10.6 along b and over 2500 normal to the ab plane, with a harmonic mean of 10.5. Their band comes within 0.02 eV of that edge at the zone-boundary point k = (0.5, 0, 0), where the gap counts as direct. Their density-of-states mass, with all bands and valleys, is 6.35 mₑ. At the edge's own wavevector, the next band lies 0.21 eV lower. Among the states within 0.1 eV of the edge, that vertical distance falls to about 0.01 eV.", "The remaining notes are on the crystal's structure and ground state.", "Its volume ends 7% smaller than in the measured structure from which it began. The calculation leaves out thermal and zero-point expansion."], "on_the_method": {"known_error": "We have no test on crystals of molecules or on bands as narrow as its electrons' and holes', whose masses depend strongly on the functional, and whose real carriers often hop as small polarons."}}, "run_times": {"this_property": ["r²SCAN+rVV10 single point with band energies, 6 runs (80 atoms, 12 k-points): from 19 s (bands at 1 k-point) to 3.7 min (bands at 134 k-points) on 16 vCPUs, summing to 12 min.", "BoltzTraP2, band interpolation and Boltzmann transport (80 atoms, 4 bands, 174 irreducible k-points): 3 s on 4 vCPUs (AMD EPYC).", "Together these used 3.1 vCPU-hours."]}}